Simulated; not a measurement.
{"material": "amorphous SiO₂/largely crystalline HfO₂ with an oxide layer of 75% Al and 25% V", "family": "dipole layers between amorphous silica and largely crystalline hafnia", "design": {"dopant": "V", "codopant": "Al", "share": 75}, "added_cations_1e14_per_cm2": {"Al": 5.44, "V": 1.81}, "method": "Learned potentials made this structure. NEP89 quenched the two films, and PET-MAD relaxed them, and then, with every mass set to 25 u, melted the middle of the stack at 5000 K, held it at 3200 K for 4.5 ps, cooled it to 1400 K in 9 ps and then to 100 K, and relaxed it. r²SCAN at 500 eV (PAW, Γ point, dipole correction) then relaxed it for up to 12 steps, towards 0.12 eV/Å. Atoms tagged 0 stayed where the potentials put them, and those tagged 2 moved as one body. The undoped stacks' and crystalline oxides' values were calculated beforehand in the DFT code, with the same PAW files. A threshold shift is the vacuum step of a blank, which is the same stack with a layer of HfO₂, less this stack's.", "check_against_measurements": "This method missed its check: for six elements, differences between mean shifts were 0.32 V off, where 0.25 was allowed and predicting no change gives 0.44. That supports a large change's direction, and not its size. The other quantities are unchecked. Measured with Al alone, in other stacks: +40 mV for each 10¹⁴/cm² (Suarez-Segovia et al., IEEE Electron Device Letters), and +0.12 V for 0.56 nm of its oxide (Zheng et al., IEEE Transactions on Electron Devices, 2022). No measured shift was compared for V.", "limits": "There is no silicon channel, gate metal or fixed charge, and the layer was put at the interface by hand. The potentials have no explicit long-range electrostatics. PET-MAD's energies favour large dipoles more than r²SCAN's do, so it probably exaggerates differences between layers. The slab's free faces can set its gap. The melt's height is fixed by an assumed volume for each oxide, which the added thickness mostly repeats.", "note": "This is one small glass. Its step scatters from glass to glass by 0.6 to 1.2 V, depending on the layer, so only the mean of many is a prediction. A state's shares are as the DFT code divides it among the atoms, and another division would give other shares.", "zero_of_the_shifts": "The blank only adds HfO₂ to HfO₂, which should shift nothing, yet its vacuum step lies 0.26 ± 0.05 V from that of the stack with no layer, for an unknown cause. So the zero of these shifts is unsure by about that much, and those from the blank were mostly more negative than the measured ones.", "threshold_shift_of_all_cells_V": {"mean": 0.284, "standard_error": 0.077, "cells": 127, "mean_from_the_stack_with_no_layer": 0.555}, "r2SCAN": {"vacuum_step_hafnia_less_silica_eV": -2.74, "slab_gap_eV": 1.506, "highest_filled_state_shares": {"O": 0.95, "Si": 0.03, "Hf": 0.01, "V": 0.0, "Al": 0.01}, "lowest_empty_state_shares": {"O": 0.26, "Si": 0.0, "Hf": 0.01, "V": 0.71, "Al": 0.02}, "threshold_shift_V": 1.096, "largest_force_left_eV_per_angstrom": 0.06, "dopants": {"Al": {"effective_coordination_number": 4.14, "oxygen_bond_angstrom": 1.789, "share_of_its_oxygens_on_Si": 0.14, "share_of_its_oxygens_on_Hf": 0.68}, "V": {"effective_coordination_number": 3.87, "oxygen_bond_angstrom": 1.723, "share_of_its_oxygens_on_Si": 0.11, "share_of_its_oxygens_on_Hf": 0.56}}, "Si_O_Si_bridges": 45, "oxygens_on_one_Si": 6, "O_O_bonds": 0}, "structure_from_the_learned_potentials": {"cell_angstrom": [10.5, 10.5, 29.0], "elements": "O Si Si O O Si Si O O Si O O Si O O O O O Si O O O O O O O O O Si O O Si O O O Si Si O O O Si O O O Si O O Si O O Si Si Si O Si O O O O Si O O Si Si Si O Si Si O O O O O O Hf O Hf Hf O O O O Hf Hf O Hf O O O O O O Hf Hf O O Hf Hf O O Hf O O Hf Hf O O O O Hf Hf O O Hf O O Hf O O O O O Hf O O Hf O Hf O Hf O O O O Hf O O O Hf O O O O Hf V Al V O Al O O Al O Al O O O O O Al O O O Al O O", "tags": "0111010000010110100011110101010100000000111101111010001110010101110110011122112221212211122212112211221222211112112111221212121112222212112211211111111111111111111111", "positions_angstrom": [[0.079, 10.281, 7.726], [8.196, 3.922, 11.63], [6.917, 5.933, 10.415], [0.902, 3.568, 9.873], [1.404, 2.57, 7.522], [6.682, 3.271, 9.188], [5.028, 10.358, 7.09], [2.867, 2.865, 5.412], [10.083, 4.404, 7.746], [9.795, 4.608, 6.134], [2.537, 8.238, 8.494], [7.922, 3.026, 10.26], [1.362, 2.436, 5.901], [8.896, 8.731, 11.412], [4.14, 0.369, 10.853], [9.0, 10.304, 5.567], [7.149, 7.339, 9.709], [5.268, 10.115, 8.669], [1.043, 3.939, 8.322], [8.203, 4.44, 5.783], [8.547, 9.168, 8.942], [5.705, 6.199, 11.486], [0.29, 10.023, 12.56], [0.686, 9.044, 10.095], [4.459, 1.349, 6.787], [9.274, 1.452, 13.9], [0.972, 0.906, 5.51], [4.374, 8.255, 10.425], [0.024, 10.211, 6.088], [1.586, 4.699, 12.073], [4.045, 9.175, 6.557], [4.543, 1.953, 11.036], [6.815, 3.069, 7.566], [0.403, 8.743, 5.567], [2.076, 5.134, 7.927], [9.358, 0.05, 8.778], [3.682, 5.298, 8.149], [0.218, 3.483, 5.374], [10.279, 6.094, 5.684], [7.656, 1.917, 5.447], [4.303, 6.72, 10.897], [0.896, 7.2, 12.917], [8.307, 5.458, 11.071], [3.181, 2.837, 10.852], [0.621, 7.326, 6.307], [3.828, 5.668, 9.745], [5.236, 2.136, 12.42], [5.041, 9.717, 10.208], [6.549, 9.644, 10.818], [2.228, 7.192, 6.097], [10.367, 2.494, 13.277], [4.264, 2.882, 6.258], [7.805, 0.562, 6.312], [8.265, 0.832, 7.857], [10.172, 9.742, 11.15], [5.453, 2.382, 9.731], [6.405, 4.877, 9.308], [6.435, 10.212, 6.308], [4.238, 3.925, 7.515], [1.591, 6.29, 11.805], [4.31, 6.599, 7.395], [1.226, 6.596, 10.26], [3.308, 7.849, 7.106], [1.708, 3.284, 11.25], [1.128, 7.816, 9.17], [9.716, 0.57, 10.266], [7.058, 3.302, 5.995], [7.75, 8.716, 10.259], [4.794, 7.269, 14.994], [5.545, 3.432, 5.378], [0.199, 7.421, 7.892], [9.546, 3.597, 12.446], [7.443, 7.468, 16.548], [2.532, 5.387, 18.241], [4.216, 3.755, 22.1], [0.334, 3.758, 23.575], [5.747, 9.034, 19.56], [3.184, 7.398, 18.174], [5.631, 5.51, 21.618], [3.101, 5.505, 21.812], [2.775, 0.254, 23.623], [6.96, 7.393, 19.545], [6.879, 2.004, 23.201], [0.826, 5.454, 19.491], [8.353, 5.505, 21.813], [6.88, 9.003, 23.201], [3.283, 0.145, 16.327], [1.826, 3.671, 19.845], [6.113, 4.814, 15.391], [8.025, 7.253, 23.625], [5.584, 3.758, 23.573], [5.628, 2.008, 21.615], [8.722, 3.708, 17.983], [1.63, 9.002, 23.202], [7.493, 2.68, 19.012], [2.241, 1.516, 18.674], [1.63, 5.504, 23.203], [4.217, 7.255, 22.102], [3.72, 3.672, 13.982], [9.525, 8.626, 17.746], [1.63, 2.004, 23.201], [0.334, 0.258, 23.574], [2.375, 3.121, 16.466], [9.467, 3.755, 22.101], [9.466, 7.256, 22.101], [0.333, 7.259, 23.577], [0.379, 2.009, 21.617], [10.095, 0.264, 19.909], [4.331, 0.196, 20.01], [8.486, 6.912, 18.302], [5.701, 5.683, 19.414], [3.102, 9.004, 21.813], [1.645, 7.352, 19.54], [2.959, 7.242, 14.471], [8.025, 0.254, 23.623], [0.69, 0.42, 16.085], [5.912, 1.738, 19.516], [4.728, 3.851, 19.743], [2.775, 7.252, 23.625], [3.102, 2.006, 21.812], [7.335, 5.2, 18.293], [8.352, 9.005, 21.813], [5.646, 3.433, 13.977], [2.776, 3.754, 23.626], [9.676, 7.236, 19.974], [9.466, 0.256, 22.1], [4.61, 1.81, 18.01], [3.185, 3.363, 18.343], [4.453, 9.108, 18.061], [4.215, 0.256, 22.1], [5.583, 0.259, 23.574], [0.381, 5.509, 21.618], [8.352, 2.006, 21.811], [5.583, 7.258, 23.576], [0.294, 8.937, 19.351], [0.38, 9.008, 21.617], [10.44, 2.565, 17.678], [6.498, 1.702, 14.742], [6.88, 5.504, 23.202], [5.63, 9.008, 21.618], [4.398, 7.219, 19.991], [6.919, 0.042, 19.344], [8.026, 3.754, 23.625], [0.524, 2.054, 19.561], [1.955, 9.727, 16.144], [0.331, 8.703, 13.671], [8.058, 1.438, 15.226], [2.404, 7.871, 16.397], [8.638, 8.807, 16.137], [1.951, 9.126, 14.431], [7.021, 3.985, 12.686], [3.509, 0.235, 18.282], [1.053, 2.147, 12.221], [2.328, 3.973, 14.871], [9.663, 8.46, 14.856], [8.039, 10.467, 16.082], [9.772, 3.752, 19.918], [1.901, 9.512, 18.183], [9.943, 5.486, 17.965], [5.918, 6.407, 16.034], [2.075, 5.65, 14.978], [8.403, 2.807, 16.168], [3.198, 6.714, 12.132], [0.888, 2.16, 16.262], [0.707, 2.997, 14.641], [4.966, 6.302, 17.631]]}, "structure_after_r2SCAN": {"cell_angstrom": [10.5, 10.5, 29.0], "elements": "O Si Si O O Si Si O O Si O O Si O O O O O Si O O O O O O O O O Si O O Si O O O Si Si O O O Si O O O Si O O Si O O Si Si Si O Si O O O O Si O O Si Si Si O Si Si O O O O O O Hf O Hf Hf O O O O Hf Hf O Hf O O O O O O Hf Hf O O Hf Hf O O Hf O O Hf Hf O O O O Hf Hf O O Hf O O Hf O O O O O Hf O O Hf O Hf O Hf O O O O Hf O O O Hf O O O O Hf V Al V O Al O O Al O Al O O O O O Al O O O Al O O", "tags": "0111010000010110100011110101010100000000111101111010001110010101110110011122112221212211122212112211221222211112112111221212121112222212112211211111111111111111111111", "positions_angstrom": [[0.079, 10.281, 7.726], [8.223, 3.82, 11.639], [6.992, 5.874, 10.446], [0.905, 3.515, 9.861], [1.404, 2.57, 7.522], [6.704, 3.22, 9.188], [5.028, 10.358, 7.09], [2.867, 2.865, 5.412], [10.083, 4.404, 7.746], [9.795, 4.608, 6.134], [2.537, 8.238, 8.494], [7.941, 2.942, 10.261], [1.362, 2.436, 5.901], [8.906, 8.71, 11.426], [4.13, 0.289, 10.839], [9.0, 10.304, 5.567], [7.249, 7.267, 9.728], [5.268, 10.115, 8.669], [1.043, 3.939, 8.322], [8.203, 4.44, 5.783], [8.547, 9.168, 8.947], [5.766, 6.167, 11.496], [0.358, 9.891, 12.577], [0.706, 8.974, 10.118], [4.459, 1.349, 6.787], [9.312, 1.238, 13.846], [0.972, 0.906, 5.51], [4.391, 8.184, 10.406], [0.024, 10.211, 6.088], [1.63, 4.588, 12.047], [4.045, 9.175, 6.557], [4.56, 1.866, 10.979], [6.815, 3.069, 7.566], [0.403, 8.743, 5.567], [2.076, 5.134, 7.927], [9.358, 0.05, 8.778], [3.682, 5.298, 8.149], [0.218, 3.483, 5.374], [10.279, 6.094, 5.684], [7.656, 1.917, 5.447], [4.36, 6.654, 10.888], [0.95, 7.031, 12.907], [8.367, 5.366, 11.112], [3.208, 2.762, 10.83], [0.621, 7.326, 6.307], [3.871, 5.609, 9.746], [5.298, 2.013, 12.351], [5.046, 9.653, 10.186], [6.546, 9.572, 10.808], [2.228, 7.192, 6.097], [10.395, 2.317, 13.243], [4.264, 2.882, 6.258], [7.805, 0.562, 6.312], [8.265, 0.832, 7.857], [10.204, 9.687, 11.158], [5.471, 2.315, 9.691], [6.448, 4.822, 9.355], [6.435, 10.212, 6.308], [4.238, 3.925, 7.515], [1.643, 6.172, 11.759], [4.31, 6.599, 7.395], [1.269, 6.527, 10.233], [3.308, 7.849, 7.106], [1.725, 3.184, 11.213], [1.142, 7.773, 9.165], [9.755, 0.522, 10.282], [7.058, 3.302, 5.995], [7.775, 8.679, 10.26], [4.838, 6.926, 14.973], [5.545, 3.432, 5.378], [0.199, 7.421, 7.892], [9.554, 3.444, 12.474], [7.532, 7.151, 16.514], [2.611, 5.04, 18.216], [4.321, 3.394, 22.077], [0.439, 3.397, 23.552], [5.834, 8.682, 19.531], [3.26, 7.048, 18.141], [5.736, 5.149, 21.594], [3.206, 5.144, 21.789], [2.88, -0.107, 23.6], [7.046, 7.047, 19.518], [6.984, 1.643, 23.178], [0.901, 5.106, 19.455], [8.458, 5.144, 21.79], [6.985, 8.642, 23.178], [3.375, -0.184, 16.342], [1.892, 3.327, 19.823], [6.241, 4.5, 15.418], [8.13, 6.892, 23.601], [5.69, 3.397, 23.55], [5.733, 1.647, 21.592], [8.794, 3.369, 17.969], [1.736, 8.642, 23.179], [7.56, 2.362, 19.016], [2.331, 1.168, 18.698], [1.735, 5.143, 23.18], [4.322, 6.894, 22.079], [3.785, 3.435, 14.03], [9.596, 8.301, 17.73], [1.735, 1.643, 23.178], [0.439, -0.103, 23.551], [2.417, 2.805, 16.458], [9.572, 3.394, 22.078], [9.571, 6.896, 22.078], [0.438, 6.898, 23.554], [0.484, 1.648, 21.594], [10.184, -0.094, 19.902], [4.42, -0.166, 19.992], [8.567, 6.573, 18.266], [5.786, 5.333, 19.377], [3.208, 8.643, 21.79], [1.723, 6.998, 19.504], [3.002, 6.95, 14.452], [8.13, -0.107, 23.6], [0.773, 0.13, 16.069], [5.993, 1.388, 19.486], [4.802, 3.501, 19.733], [2.88, 6.891, 23.602], [3.207, 1.646, 21.788], [7.419, 4.866, 18.277], [8.457, 8.644, 21.79], [5.712, 3.193, 13.956], [2.881, 3.393, 23.603], [9.762, 6.875, 19.944], [9.571, -0.105, 22.076], [4.683, 1.459, 17.996], [3.253, 3.01, 18.332], [4.531, 8.757, 18.044], [4.32, -0.105, 22.077], [5.688, -0.102, 23.55], [0.486, 5.148, 21.595], [8.457, 1.645, 21.788], [5.688, 6.897, 23.553], [0.377, 8.589, 19.322], [0.485, 8.647, 21.594], [10.526, 2.24, 17.674], [6.552, 1.451, 14.703], [6.986, 5.143, 23.179], [5.736, 8.647, 21.595], [4.48, 6.866, 19.967], [6.996, -0.304, 19.307], [8.131, 3.393, 23.602], [0.601, 1.7, 19.539], [2.033, 9.432, 16.123], [0.422, 8.539, 13.645], [8.108, 1.126, 15.169], [2.459, 7.584, 16.383], [8.723, 8.501, 16.113], [2.064, 8.891, 14.41], [7.043, 3.891, 12.691], [3.583, -0.118, 18.276], [1.075, 2.027, 12.167], [2.37, 3.709, 14.887], [9.823, 8.232, 14.879], [8.079, 10.142, 16.001], [9.846, 3.402, 19.903], [1.982, 9.195, 18.198], [10.018, 5.139, 17.935], [5.997, 6.099, 16.004], [2.091, 5.38, 14.975], [8.497, 2.437, 16.176], [3.248, 6.589, 12.119], [0.921, 1.872, 16.217], [0.746, 2.75, 14.625], [5.049, 5.966, 17.608]]}, "run_times": ["melt and quench of 2 cells with the learned potential PET-MAD, 64 runs (166 atoms): 2,394 to 5,449 s each on 4 vCPUs (AMD EPYC, Intel Xeon).", "r²SCAN relaxation, 128 runs (166 atoms): 111 to 646 s each on 16 vCPUs (AMD EPYC, Intel Xeon).", "HSE06 single point, 4 runs (166 atoms): 408 to 1,117 s each on 16 vCPUs (AMD EPYC, Intel Xeon)."]}